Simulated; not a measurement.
{"formula": "GdCrPoO6", "space_group": "P-31c", "property": "magnetic ordering temperature, exchange couplings and magnons", "method": {"name": "r²SCAN linear response, with a classical Monte Carlo", "program": "The DFT code and UppASD 6.0.2", "known_error": "On insulators it came within a fifth of the measured ordering temperature for 10 of 16 in our first test, but within a quarter for only 3 of 11 in a second, where it gave 0.5 to 5 times the measured one."}, "notes": ["These values belong to the calculated collinear order, which may well not be the real one, and another order would have others.", "The spins are turned slightly, with all the electrons free to relax, and the energy is mapped on E = −Σ J e·e over pairs of unit vectors, so a positive J favours parallel spins.", "The response is on a k-mesh of 72 points, with 372 empty bands and a smearing of 0.05 eV.", "The model leaves out anisotropy, which can hold a collinear order against a small gain.", "The Curie–Weiss temperature is much rougher than an ordering temperature, and can have the wrong sign where couplings compete.", "A coupling's neighbours are the number of such pairs that an atom of its first site has, on average.", "For Cr, Mn, Fe and Ni, r²SCAN's couplings are about 1.1 to 1.7 times too strong (judging by Alaei et al., arXiv:2504.15764). Classical spins order too low, which partly hides that in the temperature.", "The values leave out spin–orbit coupling.", "The remaining notes are on the crystal's structure and ground state.", "Nearly all the compounds of Po from which the hull is built are copies of like elements' compounds, so a missing competing phase is likelier than usual.", "r²SCAN can choose the wrong magnetic order, or give one to a crystal that really has none."], "caution": "Some of these results are doubtful; see the notes after them.", "values": {"neel_temperature_K": null, "mean_field_temperature_K": null, "curie_weiss_temperature_K": -64, "model_keeps_the_order": false, "magnon_bandwidth_meV": null, "mean_spins_with_what_they_induce_μB": {"Gd": 6.99, "Cr": 2.7}, "chief_couplings": [{"pair": "Gd–Cr", "distance_Å": 3.92, "neighbours": 1, "spins": "parallel", "J_meV": -0.24}, {"pair": "Gd–Cr", "distance_Å": 3.92, "neighbours": 3, "spins": "67% opposed", "J_meV": -0.15}, {"pair": "Gd–Cr", "distance_Å": 3.92, "neighbours": 2, "spins": "half opposed", "J_meV": 0.0}, {"pair": "Cr–Cr", "distance_Å": 5.27, "neighbours": 6, "spins": "67% opposed", "J_meV": -19.9}, {"pair": "Cr–Cr", "distance_Å": 5.8, "neighbours": 6, "spins": "33% opposed", "J_meV": 0.22}]}, "structure": {"cell": {"a": 5.271, "c": 9.866}, "sites": [["Gd", "2b", 0, 0, 0], ["Cr", "2c", "1/3", "2/3", 0.25], ["Po", "2d", "2/3", "1/3", 0.25], ["O", "12i", -0.0188, 0.3496, 0.639]], "relaxed_in": "r²SCAN", "starting_structure": "a guess, made by putting other elements into another crystal's structure, with its cell estimated from like compounds, by learned potentials and a fit to DFT's volumes"}, "ground_state": {"method": "r²SCAN", "program": "dft", "energy_above_hull_meV_per_atom": 140, "magnetic_order": "antiferromagnetic"}, "notes_on_the_results": {"notes": ["In this calculation it is an insulator.", "All of one atom's couplings add up to: Gd −0.05, Cr +50.9 meV. In such a sum each counts as positive where it favours this order. The model fades them out between 7 and 14 Å, and each sum is of the faded ones, though the chief couplings are given whole. Pairs that the crystal's symmetry relates have different couplings in this order, which no Heisenberg model on a rigid lattice would give. The couplings are therefore averaged, and then add up to: Gd +0.01, Cr +40.5 meV. In the model, parallel spins lie 41 meV per spin above this order, with the structure held.", "Cooled in UppASD, the model ends in a spiral or canted state, 4.4 meV per spin below this order. That gain is 30.4% of the cooled state's energy. In that state the Cr–Cr pairs at 5.27 Å that are parallel in this order have a mean cosine of −0.50, and the Cr–Cr pairs at 5.27 Å that are opposed in this order have a mean cosine of −0.50. That is for the averaged couplings. With those that were calculated, a small turn lowers this order's energy.", "In a classical Monte Carlo (UppASD) the cooled state orders at 22 K, against 225 K in mean field. Since that state isn't the collinear order that was calculated, neither of its temperatures is given as a value. Couplings from small turns may not hold so far from the calculated order, so they suggest only that turning some spins would lower it. In one direction its order has next to no stiffness, since its layers or chains are hardly coupled or since couplings cancel, and a lone layer or chain of such spins never quite orders. So the Monte Carlo's figure is only an estimate: the temperature at which the order spreads across the finite sample that was simulated, or across one of its layers. Whether and where the real crystal orders would depend on its anisotropy and on quantum fluctuations, which are left out.", "With the same couplings, quantum spins that all had one S would have mean-field and Curie–Weiss temperatures (S + 1)/S times as large as these classical ones. But the model's moments differ in size, and if the real spins do too, no such factor holds.", "The remaining notes are on the crystal's structure and ground state.", "A non-collinear magnetic order, of which none was calculated, is likely to be lower.", "The ground state's band edges weren't searched for again with spin–orbit coupling, so its gap with that may be too wide.", "Without a U, the gap in r²SCAN of a compound with moments on an open d shell can be several times too narrow."]}, "run_times": {"this_property": ["r²SCAN single point (36 atoms, 45 k-points, spin-polarised, light settings): 72 s on 16 vCPUs (Intel Xeon).", "r²SCAN single point with exchange couplings (36 atoms, 72 k-points, spin-polarised): 56 min on 32 vCPUs (Intel Xeon).", "UppASD, classical Heisenberg Monte Carlo temperature scan with the model's ground state (8 spins and 792 couplings per cell, supercells of some thousands of spins): 1.9 min on 16 vCPUs (Intel Xeon).", "Together these used 31 vCPU-hours."]}}